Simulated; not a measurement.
{"material": "amorphous Sb₂₅Se₄₄S₃₁", "nominal_atomic_percent": {"S": 31.0, "Sb": 25.0, "Se": 44.0}, "how_its_cells_were_made": "A learned potential (a NEP) cooled 6 melts of about 100 atoms (starting temperature 1200 K) at 0.7 K/ps, under 0.3 GPa, and another, PET-MAD, annealed them. VASP, in r²SCAN+rVV10 without spin, then relaxed each glass's atoms and volume at 0 K. The melts were cooled under a load, which was chosen to bring six trial glasses near their measured densities. So fast a quench leaves more disorder than a real glass has, and the composition may really crystallise or unmix.", "cell": "Number 3 of 6. One cell's values scatter about the glass's.", "atoms_in_the_cell": {"S": 30, "Sb": 24, "Se": 43}, "structure": {"method": "A learned potential's quench, last relaxed in r²SCAN+rVV10 by our DFT code.", "cubic_cell_side_angstrom": 14.13, "positions_angstrom": {"S": [[4.57, 12.62, 13.6], [7.33, 0.18, 6.49], [10.2, 2.07, 2.51], [1.2, 1.88, 2.15], [11.94, 2.65, 5.45], [11.02, 6.87, 12.34], [6.02, 10.05, 1.49], [9.78, 12.68, 13.87], [2.73, 7.76, 7.17], [8.09, 13.17, 3.02], [7.97, 9.41, 0.84], [6.57, 1.29, 0.92], [7.73, 7.5, 0.25], [12.58, 7.82, 3.66], [1.12, 12.95, 0.62], [1.56, 5.41, 3.23], [6.12, 4.29, 10.41], [3.46, 2.26, 7.86], [0.63, 9.09, 1.13], [7.24, 3.24, 0.58], [10.56, 12.53, 10.34], [3.68, 4.32, 7.63], [2.35, 7.08, 12.99], [5.11, 11.98, 9.02], [13.65, 4.17, 12.22], [11.67, 10.34, 2.03], [3.1, 11.03, 2.55], [1.16, 4.93, 5.16], [1.3, 14.06, 8.49], [2.11, 12.0, 5.58]], "Sb": [[0.96, 12.08, 3.17], [12.07, 12.4, 0.6], [3.76, 13.77, 11.55], [0.2, 12.41, 6.98], [8.0, 12.29, 5.33], [0.15, 2.35, 10.68], [9.86, 10.91, 12.15], [13.62, 12.51, 10.97], [6.41, 2.15, 9.26], [13.05, 6.91, 7.39], [2.66, 10.98, 0.02], [1.11, 1.99, 7.05], [2.19, 7.95, 3.15], [4.84, 13.73, 6.16], [12.83, 4.63, 1.47], [8.18, 5.11, 9.3], [5.76, 10.02, 7.62], [5.31, 8.55, 11.5], [2.99, 0.51, 1.02], [10.67, 0.61, 11.58], [11.52, 4.75, 11.11], [7.14, 1.27, 3.34], [9.44, 7.73, 7.0], [7.41, 12.77, 9.75]], "Se": [[6.62, 0.67, 11.41], [4.41, 5.31, 1.29], [2.55, 9.45, 8.56], [8.95, 2.59, 8.98], [10.6, 11.68, 5.41], [7.64, 6.64, 3.88], [8.27, 10.67, 7.61], [2.35, 5.3, 0.2], [7.62, 7.53, 12.15], [10.01, 3.1, 4.56], [7.28, 11.21, 11.76], [1.95, 11.73, 11.4], [11.79, 0.64, 6.33], [3.44, 4.72, 5.53], [11.14, 8.69, 0.76], [9.17, 8.35, 4.46], [0.24, 8.49, 4.77], [6.29, 6.29, 5.75], [5.76, 4.4, 13.64], [4.66, 0.94, 3.97], [10.87, 5.52, 7.21], [10.39, 5.01, 0.63], [11.61, 9.11, 7.27], [6.3, 7.86, 9.22], [12.35, 2.06, 2.09], [11.68, 13.39, 4.35], [4.59, 8.77, 0.53], [11.26, 8.12, 10.48], [12.01, 5.67, 3.78], [3.75, 8.48, 5.33], [13.1, 0.37, 12.67], [11.95, 1.8, 9.61], [0.32, 10.24, 8.44], [13.4, 7.25, 9.98], [5.56, 11.46, 4.97], [2.71, 1.67, 12.85], [3.68, 6.48, 11.33], [1.38, 0.48, 3.87], [7.48, 4.51, 6.82], [12.9, 10.82, 12.81], [13.4, 7.81, 0.11], [0.23, 3.92, 8.5], [10.06, 3.54, 12.94]]}}, "density": {"method": "The volume that VASP's r²SCAN+rVV10 gave after the learned potential's quench.", "known_error": "It was about 4% under the measured density in 32 chalcogenide glasses and films.", "g_per_cm3": 4.28}, "thermal_conductivity": {"method": "Calculated by the harmonic theory of Allen and Feldman, in r²SCAN+rVV10 without spin, by our plane-wave PAW DFT code. That relaxed the cell's atoms again at its volume, to 0.003 eV/Å, and found its force constants by perturbation theory, at 300 eV and Γ. They were interpolated to 4×4×4 wavevectors. The long-ranged forces of the Born charges are left out in this cell, where the filled and empty levels at that k-point, which may be a defect's, lie within 0.5 eV, and the levels there are smeared by 0.05 eV. A mode's diffusivity sums its couplings to the others by the heat flux, and we gave that sum's delta function a Gaussian's standard deviation of 0.42 meV, which is four spacings of the lower half of the modes. The modes have Bose–Einstein statistics, and the structure is frozen at every temperature. Anharmonicity, the long free paths of sound waves, any electrons' heat and a film's interfaces are left out.", "known_error": "It usually reads low, and it failed its check on changes. For about 35 chalcogenide glasses and films at room temperature, it gave a median of about 0.75 of the measured value, and 0.6 to 1.15 for eight in ten. Most bulk selenides read about 0.7, as did Ge₂Sb₂Te₅, the best-measured film, while one laboratory's films and two Te-rich glasses mostly read high. It followed the changes among bulk Ge–Ga–Se glasses, but among like tellurides it did worse than assuming none. Other temperatures are unchecked, and many such glasses soften or crystallise below 600 K.", "cautions": ["Some of these results are doubtful; see the notes after them."], "at_300_k_w_per_m_k": 0.138, "along_x_y_and_z_at_300_k_w_per_m_k": [0.144, 0.134, 0.137], "by_temperature_w_per_m_k": {"100 K": 0.127, "150 K": 0.133, "200 K": 0.136, "250 K": 0.138, "300 K": 0.138, "400 K": 0.139, "500 K": 0.14, "600 K": 0.14}, "notes_on_the_results": {"cautions": ["In this cell, some interpolated modes away from Γ are imaginary, and are left out."]}}, "run_times": ["r²SCAN+rVV10 relaxation, perturbation theory and Allen–Feldman sums in our DFT code (97 atoms): 754 s on 16 vCPUs (AMD EPYC)."]}